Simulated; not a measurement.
{"formula": "MgV2O2F8", "space_group": "C2/m", "property": "lattice thermal conductivity", "of": {"temperature_K": 600}, "method": {"name": "the phonons' Boltzmann equation with three-phonon, four-phonon and isotope scattering, and wave-like tunnelling between branches, on forces from r²SCAN+rVV10", "program": "The DFT code, phono3py 4.13 and FourPhonon 1.3, with our own scripts for the force constants", "known_error": "In our tests near 300 K, some in PBEsol, crystals that were too anharmonic for this method or had imaginary modes came out at 0.3 to 4 times the measured value."}, "notes": ["The crystal is taken as perfectly ordered, and any mixing of its elements on one kind of site, as in a solid solution, would usually lower the conductivity, and greatly if their masses differ widely.", "An element's sites are numbered in the order in which the structure lists them.", "Wavevectors q are in the reciprocal axes of the conventional cell.", "The remaining notes are on the crystal's structure and ground state.", "In our tests on thirteen oxides of pentavalent V, the gap in r²SCAN was from 13% narrower than the measured one to 30% wider, and more often wider."], "caution": "Some of these results are doubtful; see the notes after them.", "structure": {"cell": {"a": 8.445, "b": 6.393, "c": 7.465, "beta": 117.15}, "sites": [["Mg", "2a", 0, 0, 0], ["V", "4i", 0.3114, 0, 0.7783], ["O", "4i", 0.2315, 0, 0.5455], ["F", "4i", 0.1139, 0, 0.8197], ["F", "4i", 0.452, 0, 0.138], ["F", "8j", 0.1686, 0.2191, 0.1657]], "relaxed_in": "r²SCAN+rVV10", "starting_structure": "a guess, made by putting other elements into another crystal's structure, and relaxing or resizing it with learned potentials"}, "values": {"conductivity_W_per_m_K": null}, "ground_state": {"method": "r²SCAN+rVV10", "program": "dft", "energy_above_hull_meV_per_atom": 0, "magnetic_order": "none"}, "notes_on_the_results": {"notes": ["The conductivity isn't settled, since at 600 K the calculated widths of its phonons are on average 10.7% of their frequencies, and we trust this perturbation theory only up to 8%. Without four-phonon scattering, whose calculated rates are unsure once they are so high, the mean width would be 5.7%. The fitted force constants give no imaginary phonon.", "Much of the heat would pass by tunnelling between modes, which this method overestimates in a crystal of weakly bound layers, chains or molecules. The solution itself came to 1.22 W/(m K), as a mean over directions. That and the figures below may be far off, and count as no values. In our tests, crystals that were too anharmonic mostly came out at 0.4 to 0.9 times their measured conductivities, but CuI at 4 times. The force constants were fitted to the forces in 108 randomly displaced supercells, with Born charges found by perturbation theory with r²SCAN.", "By direction, the solution came to 1.24 W/(m K) along a, 1.79 along b and 0.74 along c, and its principal values are 0.62, 1.24 and 1.79. The lowest lies 1° from the normal to a and b. The lowest isn't settled, since much of it is tunnelling between modes, which this method overestimates across weakly bound layers or chains.", "The heat capacity is 2.77 MJ/(m³ K). In displacements as large as classical thermal motion's, the cubic forces are 24% of the harmonic ones. The strongest bonds set that figure, which says little of a loosely held atom. Over all the modes, most of which carry little heat, the phonons' widths are on average 10.7% of their frequencies, and would be 5.7% without four-phonon scattering. Four-phonon collisions make 40% of the scattering of those that carry the heat.", "Half of the heat is carried by phonons below 67 cm⁻¹, and nine tenths below 389, in a spectrum that reaches 1142 and whose widest gap runs from 735 to 1107. Half is carried by free paths of over 2.4 nm, in modes that hold 2.4% of the heat capacity. Half is carried by phonons that are faster than 2.4 km/s, and half by those that live longer than 0.97 ps. These medians follow whichever modes still carry the heat, so more scattering can raise them.", "By frequency, in steps of 100 cm⁻¹ from zero, the shares of the heat are 67, 8, 7, 9, 1, 2 and 4%, with 2% above 700. By branch, counted from the lowest at each wavevector, the first 6 carry 11, 28, 22, 7, 2 and 1%, and the other 33 together 30%.", "These are the 8 modes with the largest shares of the heat on this mesh of 686 wavevectors, each with its number of equivalent wavevectors, its frequency, speed and lifetime, and their joint share: branch 3 at q = (1/7, 0, 0), ×2, 26 cm⁻¹, 4.3 km/s, 6.8 ps, 2.2%; branch 3 at q = (1/7, 0, −1/7), ×2, 25 cm⁻¹, 4.2 km/s, 5.5 ps, 1.9%; branch 3 at q = (0, 1/7, 1/7), ×4, 44 cm⁻¹, 5.2 km/s, 1.5 ps, 1.4%; branch 2 at q = (1/7, 1/7, −1/7), ×4, 27 cm⁻¹, 3.5 km/s, 2.7 ps, 1.1%; branch 3 at q = (0, 0, 1/7), ×2, 22 cm⁻¹, 2.9 km/s, 6.2 ps, 1.0%; branch 3 at q = (0, 1/7, 0), ×2, 43 cm⁻¹, 5.4 km/s, 1.5 ps, 1.0%; branch 3 at q = (1/7, 1/7, 0), ×4, 44 cm⁻¹, 4.5 km/s, 1.3 ps, 0.9%; branch 3 at q = (1/7, 1/7, −1/7), ×4, 43 cm⁻¹, 4.7 km/s, 0.97 ps, 0.8%. The modes nearest Γ also stand for the longer waves that the mesh misses, so their shares, and those of the lowest frequencies, depend on the mesh. The four-phonon rates are sampled at random, so the lifetime and share of a mode that is scattered mostly that way can be far off.", "It would be 51% higher without four-phonon scattering, the same with one isotope of each element, and 1% lower by relaxation times, which treat every collision as resisting the flow. Tunnelling between modes gives 48% of it, or 0.59 W/(m K), which is left out of the shares of the heat above. Our own correction for the longest sound waves, which phono3py's mesh samples poorly, gives 4% of the conductivity. In grains of 100 nm, whose walls scatter every phonon, it is 1.19 W/(m K), or 98% as much. That includes 0.59 W/(m K) of tunnelling, which was calculated again with the walls' scattering added to the modes' widths. Of the heat in those grains, tunnelling aside, half is carried below 69 cm⁻¹ and nine tenths below 394, and the lowest three branches carry 59%. Tunnelling isn't calculated again for the mean values without four-phonon scattering and with one isotope of each element, but is held at 0.59 W/(m K).", "By the fitted force constants, the lowest optical mode at Γ is 41 cm⁻¹, with 89% of its kinetic energy on F (52% on F3 and 21% on F1); and the lowest mode of the waves that double the cell, at q = (0, 0, 1/2), is 21 cm⁻¹, moving the atoms mostly along b, with 49% of its kinetic energy on F (24% on F3 and 12% on F2), 33% on V and 11% on O. Under 40 cm⁻¹ the fit can be off by tens of cm⁻¹, and can hide a weak instability. A mode can be low because its atoms are heavy, so these shares needn't show which atom is held most loosely.", "At 600 K its phonons are strongly damped. Heat then also shifts their frequencies, which is left out, and can change the value by a third or more.", "A separate calculation of its harmonic spectrum, by frozen waves, found no imaginary mode at its own wavevectors."]}, "run_times": {"this_property": ["Drawing of randomly displaced supercells: 2 s on 4 vCPUs (AMD EPYC).", "r²SCAN+rVV10 single point, 88 runs: from 6 s (65 atoms, 4 k-points) to 15 s (65 atoms, 12 k-points) on 16 vCPUs, summing to 13 min.", "r²SCAN+rVV10 single point, 24 runs: from 11 s (39 atoms, 4 k-points) to 20 s (52 atoms, 4 k-points) on 4 vCPUs (AMD EPYC), summing to 6.0 min.", "r²SCAN DFPT permittivity and Born charges with their ground state (13 atoms, 60 k-points, further k-points of its own for the field's response): 13 s on 16 vCPUs (AMD EPYC).", "phono3py and FourPhonon, phonon Boltzmann transport with three-phonon scattering and randomly sampled four-phonon processes, after a fit of force constants to given forces (13 atoms, 686 three-phonon q-points): 6.4 min on 16 vCPUs (AMD EPYC).", "Together these used 5.7 vCPU-hours."]}}